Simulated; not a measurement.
{"material": "amorphous Al₆₈Ti₁₉Ba₁₃ oxide", "family": "amorphous high-κ oxides", "design": {"base": "Al", "second": "Ba", "second_percent": 13, "third": "Ti", "third_percent": 19, "fourth": null, "fourth_percent": 0, "nitrogen": 0}, "nominal_atomic_percent": {"Al": 26.88, "Ba": 5.14, "O": 60.47, "Ti": 7.51}, "method": "The learned potential PET-MAD-S 1.6 cooled 6 melts of about 98 atoms (starting temperature 3000 to 3700 K) at 65 to 80 K/ps, with its pressure corrected to DFT's, to 45% of their starting temperature, and then to 300 K in a few ps. r²SCAN+rVV10 then relaxed each glass's atoms and volume at 0 K. Springs kept the hot anions from pairing. So fast a quench leaves more disorder than a real glass has, and the composition may really crystallise or unmix. VASP then calculated the cells in r²SCAN+rVV10 at one k-point, without spin. A learned potential proposes how the ions follow a strain or a field, and directions in which it slides are pinned. That can leave one cell's modulus a fifth too high. The moduli are Voigt's averages, an upper bound. Neighbours are counted within 1.32 times the cation's usual distance to its three nearest anions, and their means are over the cations. The mean bond length averages each kind of bond's median. The formation energy is from the elements' crystals and molecules, with no correction. The electrons' responses are plain r²SCAN's. The spectrum is of independent electrons on a finer mesh, with the empty bands raised by HSE06's shift. Tauc's line is fitted where α is 30,000 to 200,000 per cm, and no gap is given where it ends well below the cells' lowest transitions. The index is at 633 nm, from ε∞ in a finite field, with that spectrum's dispersion.", "check_against_measurements": {"summary": "Against measurements on dense films and bulk glasses of oxides and oxynitrides, this method's mean error, and its root-mean-square error in a change, were: density 1% low and 5% (45 cases); Young's modulus 18% low and 21% (29 cases); index 1% high and 3% (34 cases); dielectric constant κ 3% low and 37% (76 cases); Tauc gap 13% low and 23% (31 cases, and 1 with no value). Over amorphous materials of all sorts, they were 1% high and 2% for 50 bond lengths, and 1% high and 13% for 53 coordination numbers. No formation energy or thermal conductivity was compared.", "properties": {"density": {"bar": "met", "least_change_taken_as_resolved": "12%"}, "Young's modulus": {"bar": "missed, with an error in a change of 21% (23% among films), against a bar of 11% and 64% for predicting no change", "least_change_taken_as_resolved": "26%"}, "refractive index": {"bar": "missed, with an error in a change of 4.1% among films, against a bar of 3.5% and 19% for predicting no change", "least_change_taken_as_resolved": "7%"}, "dielectric constant κ": {"bar": "missed, with an error in a change of 37% (45% among films), against a bar of 15% and 90% for predicting no change", "least_change_taken_as_resolved": "57%"}, "Tauc gap": {"bar": "missed, with an error in a change of 23%, against a bar of 9% and 39% for predicting no change", "least_change_taken_as_resolved": "26%"}, "mean bond length": {"bar": "missed, with an error in a change of 2.7% among films, against a bar of 2% and 22% for predicting no change", "least_change_taken_as_resolved": "4%"}, "mean coordination number": {"bar": "missed, with an error in a change of 13% (15% among films), against a bar of 10% and 69% for predicting no change", "least_change_taken_as_resolved": "17%"}}}, "density_g_per_cm3": {"mean": 3.666, "standard_error": 0.043, "cells": 6}, "youngs_modulus_gpa": {"mean": 107.67, "standard_error": 4.827, "cells": 5}, "refractive_index": {"mean": 1.813, "standard_error": 0.007, "cells": 4}, "static_dielectric_constant": {"mean": 11.436, "standard_error": 0.562, "cells": 4}, "tauc_gap_ev": {"mean": 4.655, "standard_error": 0.069, "cells": 4}, "mean_coordination": {"mean": 5.082, "standard_error": 0.09, "cells": 6}, "mean_bond_length_angstrom": {"mean": 2.04, "standard_error": 0.012, "cells": 6}, "formation_energy_ev_per_atom": {"mean": -3.268, "standard_error": 0.003, "cells": 6}, "neighbours": {"Al": {"O": {"number": 4.462, "median_distance_angstrom": 1.8}}, "Ba": {"O": {"number": 8.333, "median_distance_angstrom": 2.839}}, "O": {"Al": {"number": 1.986, "median_distance_angstrom": 1.8}, "Ba": {"number": 0.704, "median_distance_angstrom": 2.839}, "Ti": {"number": 0.631, "median_distance_angstrom": 1.905}}, "Ti": {"O": {"number": 5.091, "median_distance_angstrom": 1.905}}}, "spectrum": {"note": "Near and below the gap it includes the defect states that so fast a quench leaves.", "photon_energy_ev": [3.7, 4.2, 4.7, 5.2, 5.7, 6.2, 6.7, 7.2, 7.7], "epsilon_2": [0.0, 0.004, 0.06, 0.288, 0.891, 1.549, 1.796, 1.922, 2.132]}, "notes_on_the_results": {"remarks": ["Cell 3 gave no elastic constants. They came out unstable, which this method's noise can cause.", "HSE06's highest filled and lowest empty levels at Γ, which may be a defect's, lie 4.07, 4.19, 4.69, 4.37 eV apart in the cells. It puts the six levels on each side of the gap 1.31 eV further apart, on average, than r²SCAN does.", "Tauc's line is fitted to the cells' mean r²SCAN spectrum of independent electrons, raised by that much, where α is 30,000 to 200,000 cm⁻¹. α first reaches 10,000 cm⁻¹ at 4.95 eV and 100,000 cm⁻¹ at 5.65 eV.", "The cells' own indices are 1.795, 1.826, 1.822, 1.809, and those cells' mean density is 3.713 g/cm³."]}, "run_times": ["melt and quench on the learned potential PET-MAD-S 1.6 (with VASP's single points, to correct its pressure), 6 runs (96 to 104 atoms): 2,881 to 5,459 s each on 4 vCPUs (AMD EPYC, Intel Xeon).", "r²SCAN+rVV10 relaxation in VASP, 6 runs (96 to 104 atoms): 477 to 2,025 s each on 16 vCPUs (AMD EPYC, Intel Xeon).", "r²SCAN response to a field in VASP, 4 runs (96 to 99 atoms): 684 to 1,458 s each on 16 vCPUs (AMD EPYC, Intel Xeon).", "r²SCAN+rVV10 force constants in VASP, 4 runs (96 to 99 atoms): 501 to 842 s each on 16 vCPUs (AMD EPYC, Intel Xeon).", "r²SCAN+rVV10 elastic constants in VASP, 5 runs (96 to 104 atoms): 812 to 1,211 s each on 16 vCPUs (AMD EPYC, Intel Xeon).", "HSE06 levels in VASP, 4 runs (96 to 99 atoms): 160 to 189 s each on 16 vCPUs (AMD EPYC).", "r²SCAN optical spectrum in VASP, 4 runs (96 to 99 atoms): 355 to 520 s each on 16 vCPUs (AMD EPYC).", "r²SCAN+rVV10 elastic constants in VASP, with no result: 829 s on 16 vCPUs (Intel Xeon)."]}